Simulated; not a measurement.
{"formula": "La2ScSn2", "space_group": "P4/mbm", "property": "magnetic ground state among collinear orders", "method": {"name": "r²SCAN", "program": "dft", "known_error": "On metals with no moment on V to Ni or in an f shell in our tests, it told rightly whether a magnet has a net moment or is an antiferromagnet in 4 of 7, gave moments to 7 of 18 that have no magnetic order, and made weak magnets' moments several times too large. Its competing phases and elements may have used any of our builds. Put on one zero, their energies agreed within 0.13 meV per atom in nine of ten, but about one magnetic run in fifty ended in another state."}, "notes": ["The moments are spins alone, and a site's is that within a sphere whose radius is about 0.4 of its atom's shortest bond.", "The values with spin–orbit coupling rest on a further run, with no atom moved and the spins started along c. All the others leave it out."], "caution": "Some of these results are doubtful; see the notes after them.", "values": {"magnetic_order": "ferromagnetic", "kind_of_order_is_decided_in_this_method": false, "net_moment_μB_per_formula_unit": 0.57, "magnetisation_T": 0.044, "site_moments_μB": {"La": 0.05, "Sc": 0.2}, "spin_polarisation_at_fermi_level_percent": -5, "with_spin_orbit": {"sizes_of_spin_moments_μB": {"Sc": 0.21}, "net_spin_moment_μB_per_formula_unit": 0.63}, "without_it_on_the_same_k_points": {"sizes_of_spin_moments_μB": {"Sc": 0.22}, "net_spin_moment_μB_per_formula_unit": 0.64}, "list_of_orders": [{"order": "parallel spins", "energy_meV_per_magnetic_atom": 0}, {"order": "spins opposed in half of the Sc–Sc pairs at 5.65 Å", "energy_meV_per_magnetic_atom": 10.4}, {"order": "no moments", "energy_meV_per_magnetic_atom": 15.1}]}, "structure": {"cell": {"a": 7.984, "c": 4.791}, "sites": [["La", "4g", 0.1727, 0.6727, 0], ["Sc", "2b", 0, 0, 0.5], ["Sn", "4h", 0.3678, 0.8678, 0.5]], "relaxed_in": "r²SCAN", "starting_structure": "a calculated one from the Alexandria database"}, "ground_state": {"method": "r²SCAN", "program": "dft", "energy_above_hull_meV_per_atom": 44}, "notes_on_the_results": {"notes": ["By their coarse meshes of k-points, the list's energies can be several meV off.", "The polarisation is averaged over about 0.1 eV, and is negative since it favours the minority spin.", "The magnetic order is undecided, since a rougher run with opposed spins, which are slight within the atomic spheres, ended near or below parallel spins and wasn't followed up. The values are for the lowest of the other states. DFT often gives a metal weak moments that the real one lacks, so this one's may not be real.", "No state is clearly lower than this one, of those found from eight collinear starts. The list's distances and energies, per Sc, are from rougher runs with fewer k-points, on the structure relaxed from parallel spins. With the full k-points, and relaxed only where that promised a gain, the best other state lies 8.8 meV per Sc higher. One rougher run, whose opposed spins are slight within the atomic spheres, ended 4.0 meV per Sc above parallel spins, and isn't counted among the other states. So parallel spins may lead by less or not at all."]}}